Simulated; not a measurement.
{"formula": "Ba2Sc2O5", "space_group": "Pnma", "property": "effective masses", "method": {"name": "r²SCAN without spin–orbit coupling or phonons, as the bare bands' conductivity masses, averaged over each edge's carriers at 300 K", "program": "The DFT code and BoltzTraP2 26.3.1", "known_error": "In our tests against HSE06 with spin–orbit coupling, r²SCAN's mean masses were 8% off for the electrons of 12 semiconductors and 13% off for the holes of nine, which were mostly too light."}, "notes": ["A carrier's mass is the harmonic mean over directions.", "The distance to the next band is the least at one k-point, among the states within 0.1 eV of the edge.", "The remaining notes are on the crystal's structure and ground state.", "The gap in r²SCAN is typically 20 to 30% too narrow, by our tests."], "caution": "The crystal's structure or ground state is in some doubt; see the notes after the results.", "values": {"electron_mass_mₑ": 0.74, "electron_masses_by_direction_mₑ": {"along a": 0.68, "along b": 0.73, "along c": 0.84}, "electron_density_of_states_mass_mₑ": 0.72, "effective_density_of_conduction_states_at_300_K_per_cm3": 1.5e+19, "conduction_bottom_at": "Γ", "distance_to_the_next_conduction_band_eV": 0.17, "hole_mass_mₑ": 1.3, "hole_masses_by_direction_mₑ": {"along a": 0.62, "along c": 1.4, "along b": 42}, "hole_density_of_states_mass_mₑ": 2.1, "effective_density_of_valence_states_at_300_K_per_cm3": 7.6e+19, "valence_top_at": "Γ", "distance_to_the_next_valence_band_eV": 0.0}, "structure": {"cell": {"a": 5.934, "b": 16.324, "c": 6.063}, "sites": [["Ba", "8d", 0.0025, 0.109, 0.4863], ["Sc", "4a", 0, 0, 0], ["Sc", "4c", 0.0307, 0.25, 0.9324], ["O", "4c", 0.3506, 0.25, 0.8426], ["O", "8d", 0.0094, 0.6372, 0.9509], ["O", "8d", 0.2481, 0.0076, 0.7478]], "relaxed_in": "r²SCAN", "starting_structure": "a calculated one from the Alexandria database"}, "ground_state": {"method": "r²SCAN", "program": "dft", "energy_above_hull_meV_per_atom": 33, "magnetic_order": "none"}, "notes_on_the_results": {"notes": ["The remaining notes are on the crystal's structure and ground state.", "Another structure of this formula, one from the Materials Project in space group Pbam, lies 15 meV per atom below the crystal."]}, "run_times": {"this_property": ["r²SCAN single point with band energies, 6 runs (36 atoms, 18 k-points): from 16 s (bands at 27 k-points) to 93 s (bands at 320 k-points) on 16 vCPUs (AMD EPYC), summing to 4.8 min.", "BoltzTraP2, band interpolation and Boltzmann transport (36 atoms, 10 bands, 275 irreducible k-points): 13 s on 4 vCPUs (AMD EPYC).", "Together these used 77 vCPU-minutes."]}}